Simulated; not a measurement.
{"formula": "Ba2YScO5", "space_group": "Cmc2_1", "property": "large polarons", "method": {"name": "r²SCAN, by Fröhlich's model and Feynman's solution of it, from the band masses, the Born charges and the vibrations at Γ", "program": "dft", "known_error": "In our tests on six simple semiconductors and halides, the electrons' coupling lay within 20% of the value that follows from measurements in five (listed by Devreese, arXiv:cond-mat/0004497) and was half of it in CuCl (whose measured phonon we took from memory), and holes, edges of d or f bands and compounds of Pb, Bi or Po weren't tested."}, "notes": ["Masses are in electron masses, at the polar phonons' energy from each band edge, and α is the Fröhlich coupling. The model leaves out short-range forces, which can trap a carrier whatever its α.", "Here k is in the reciprocal vectors of the cell that is given.", "The remaining notes are on the crystal's structure and ground state.", "The gap in r²SCAN is typically 20 to 30% too narrow, by our tests."], "structure": {"cell": {"a": 3.592, "b": 14.091, "c": 11.772}, "sites": [["Ba", "4a", 0, 0.0973, 0], ["Ba", "4a", 0, 0.1484, 0.3824], ["Y", "4a", 0, 0.2147, 0.6642], ["Sc", "4a", 0, 0.4754, 0.23], ["O", "4a", 0, 0.0504, 0.6549], ["O", "4a", 0, 0.2772, 0.0373], ["O", "4a", 0, 0.3215, 0.2793], ["O", "4a", 0, 0.375, 0.686], ["O", "4a", 0, 0.4906, 0.8917]], "relaxed_in": "r²SCAN", "starting_structure": "a calculated one from the Alexandria database"}, "values": {"electron_frohlich_coupling": 2.71, "electron_polaron_binding_meV": 165, "electron_polaron_mass_m_e": 1.3, "hole_frohlich_coupling": 7.13, "hole_polaron_binding_meV": null, "hole_polaron_mass_m_e": null, "mean_longitudinal_polar_phonon_meV": 58}, "ground_state": {"method": "r²SCAN", "program": "dft", "energy_above_hull_meV_per_atom": 56, "magnetic_order": "none"}, "notes_on_the_results": {"notes": ["ε∞ is 3.95 and ε₀ is 18.8, and 1/ε∞ − 1/ε₀, as a mean over directions, is 0.200. The longitudinal polar modes that screen most lie between 39 and 78 meV.", "Electrons, at the zone-boundary point k = (0, 1, 0): the conductivity mass is 0.71, and α uses ⟨√m⟩² = 0.76. Summed over the polar modes, α is 2.71, and with a mean phonon of 59 meV the length √(ħ/2mω) is 9.2 Å. The polaron is bound by 165 meV, and its mass is 1.3. With the band's anisotropy, the coupling adds to the polaron's mass, to first order, as α = 3.04 would in a round band. By direction and band, the masses run from about 0.43 to 1.9 or more, so one mass stands for them only roughly.", "Holes, at Γ: the conductivity mass is 6.1, and α uses ⟨√m⟩² = 5.3. Summed over the polar modes, α is 7.13, and with a mean phonon of 59 meV the length √(ħ/2mω) is 3.5 Å. The polaron is bound by 487 meV, and its mass is 120. With the band's anisotropy, the coupling adds to the polaron's mass, to first order, as α = 7.95 would in a round band. By direction and band, the masses run from about 3.3 to 13 or more, so one mass stands for them only roughly. The polaron's binding and mass count as no value, since so strongly coupled a carrier may well trap itself and hop, which a large polaron's model doesn't describe. Many carriers would lie further from the edge than the band was followed, so the conductivity mass and the polaron's mass are rough.", "Each band within 0.12 eV of an edge is calculated out to 0.4 Å⁻¹ from it, and interpolated smoothly between the calculated directions. The conductivity mass is from the carriers' mean squared speed in those bands, by Boltzmann's weights. Their kT is set to two fifths of the phonons' energy, so that a parabolic band's current would be carried at that energy.", "For the coupling and the range of masses, a band is taken as a parabola in each direction, which understates α and the polaron's mass where it flattens further out. Where it doesn't reach the phonons' energy, the parabola is fitted where it comes nearest to that, and is rough. In the coupling, a split-off band counts by its Boltzmann factor at 300 K, or is left out if it's over 0.04 eV away and flat in some direction. A polaron's mass is the conductivity mass times the factor that Feynman's whole solution gives for the ellipsoid that best fits its band."]}, "run_times": {"this_property": ["r²SCAN DFPT Γ-point phonons, permittivity and Born charges with their ground state (18 atoms, 40 k-points, further k-points of its own for the field's response): 46 s on 16 vCPUs (AMD EPYC).", "r²SCAN single point with band energies, 2 runs (18 atoms, 40 k-points, bands at 56 k-points): 12 to 14 s each on 16 vCPUs.", "Together these used 19 vCPU-minutes."]}}